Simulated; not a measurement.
{"formula": "NbV2Sn", "space_group": "P4/mmm", "property": "altermagnetism and spin splitting", "method": {"name": "r²SCAN", "program": "dft", "known_error": "Its classing of a given order agreed with a second analysis for all 137 antiferromagnets in our tests, so it is as sure as the calculated order and structure."}, "notes": ["The values leave out spin–orbit coupling.", "The remaining notes are on the crystal's structure and ground state.", "r²SCAN can give a metal moments that are too large, or that the real one lacks, and can choose the wrong order."], "structure": {"cell": {"a": 4.363, "c": 3.479}, "sites": [["Nb", "1a", 0, 0, 0], ["V", "2e", 0, 0.5, 0.5], ["Sn", "1c", 0.5, 0.5, 0]], "relaxed_in": "r²SCAN", "starting_structure": "a calculated one from the Alexandria database"}, "values": {"is_altermagnet": false, "largest_spin_moment_within_a_sphere_μB": 1.5, "best_other_order_less_best_altermagnet_meV_per_magnetic_atom": -56}, "ground_state": {"method": "r²SCAN", "program": "dft", "energy_above_hull_meV_per_atom": 35, "magnetic_order": "antiferromagnetic"}, "notes_on_the_results": {"notes": ["In the calculated order, spins are opposed in all of the V–V pairs at 3.08 Å and in all at 3.48 Å. The real crystal's pattern can be another.", "It isn't an altermagnet, since a translation takes one spin's atoms to the other's, which makes the two spins' bands the same at every k-point. Of the orders that were searched, the best altermagnet lies 56 meV per V higher. That compares the best order of each sort on the structure and k-points of the search's rougher runs, and so leaves out what each gains by relaxing."]}}